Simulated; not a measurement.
{"formula": "Ga5P3Se2S", "space_group": "Pmm2", "property": "Raman spectrum", "method": {"name": "harmonic modes at Γ, from force constants, Born charges and Raman tensors by perturbation theory in r²SCAN, with Placzek's formula for a powder's areas at 532 nm and 300 K, off resonance", "program": "The DFT code, with our own scripts for the modes, their symmetries and their areas", "known_error": "In our tests on 40 insulators, half of 110 measured Raman lines were met within 1.4%, and nine in ten within 7%; the line of largest area was the one that is measured strongest in 8 of 10 crystals (whose spectra we took from memory), and no efficiency was set against a measured one."}, "notes": ["Strongest means of largest area. Widths aren't calculated, and a narrow line may stand taller.", "Only a few kinds of bond are examined in naming a mode's motion, so it may also stretch others.", "Stability away from Γ wasn't calculated.", "The remaining notes are on the crystal's structure and ground state.", "The gap in r²SCAN is typically 20 to 30% too narrow, by our tests."], "caution": "Some of these results are doubtful; see the notes after them.", "values": {"lines_allowed_by_symmetry": 30, "strongest_line_cm-1": 112, "strongest_line_percent_of_area": 38, "strongest_line_efficiency_1e-9_per_cm_per_sr": 1700, "total_efficiency_1e-9_per_cm_per_sr": 4600, "lines": [{"frequency_cm-1": 53, "symmetry": "A2", "area_percent_of_strongest": 5, "kinetic_energy_and_motion": "Ga 54%, Se 40%"}, {"frequency_cm-1": 69, "symmetry": "B2", "area_percent_of_strongest": 35, "kinetic_energy_and_motion": "Ga 49%, Se 41%"}, {"frequency_cm-1": 76, "symmetry": "B1", "area_percent_of_strongest": "<1", "kinetic_energy_and_motion": "Ga 59%"}, {"frequency_cm-1": 89, "symmetry": "B1", "area_percent_of_strongest": 8, "kinetic_energy_and_motion": "S 81%"}, {"frequency_cm-1": 99, "symmetry": "B2", "area_percent_of_strongest": 3, "kinetic_energy_and_motion": "Ga 67%, Se 20%"}, {"frequency_cm-1": 99, "symmetry": "A2", "area_percent_of_strongest": "<1", "kinetic_energy_and_motion": "Ga 76%, P 17%"}, {"frequency_cm-1": 105, "symmetry": "A1", "area_percent_of_strongest": 2, "kinetic_energy_and_motion": "Ga 64%, Se 17%"}, {"frequency_cm-1": 107, "symmetry": "B1", "area_percent_of_strongest": "<1", "kinetic_energy_and_motion": "Ga 80%, P 20%"}, {"frequency_cm-1": 112, "symmetry": "A1", "area_percent_of_strongest": 100, "kinetic_energy_and_motion": "Se 64%, Ga 32%"}, {"frequency_cm-1": 139, "symmetry": "B2", "area_percent_of_strongest": 2, "kinetic_energy_and_motion": "Ga 75%"}, {"frequency_cm-1": 152, "symmetry": "A1", "area_percent_of_strongest": 11, "kinetic_energy_and_motion": "Ga 76%, S 15%"}, {"frequency_cm-1": 156, "symmetry": "B2", "area_percent_of_strongest": "<1", "kinetic_energy_and_motion": "Ga 61%, Se 22%"}, {"frequency_cm-1": 198, "symmetry": "A1", "area_percent_of_strongest": 32, "kinetic_energy_and_motion": "Ga 52%, Se 32%"}, {"frequency_cm-1": 205, "symmetry": "B1", "area_percent_of_strongest": 2, "kinetic_energy_and_motion": "Se 55%, Ga 45%"}, {"frequency_cm-1": 206, "symmetry": "A2", "area_percent_of_strongest": "<1", "kinetic_energy_and_motion": "Se 53%, Ga 47%"}, {"frequency_cm-1": 223, "symmetry": "B2", "area_percent_of_strongest": "<1", "kinetic_energy_and_motion": "Ga 64%, Se 31%"}, {"frequency_cm-1": 236, "symmetry": "B2", "area_percent_of_strongest": "<1", "kinetic_energy_and_motion": "Ga 51%, Se 48%"}, {"frequency_cm-1": 244, "symmetry": "A1", "area_percent_of_strongest": 7, "kinetic_energy_and_motion": "Ga 94%"}, {"frequency_cm-1": 251, "symmetry": "A1", "area_percent_of_strongest": 10, "kinetic_energy_and_motion": "Se 54%, Ga 41%"}, {"frequency_cm-1": 341, "symmetry": "B2", "area_percent_of_strongest": "<1", "kinetic_energy_and_motion": "P 86%; stretches Ga–P"}, {"frequency_cm-1": 349, "symmetry": "A1", "area_percent_of_strongest": 8, "kinetic_energy_and_motion": "P 39%, S 35%, Ga 25%"}, {"frequency_cm-1": 356, "symmetry": "B1", "area_percent_of_strongest": "<1", "kinetic_energy_and_motion": "P 78%, Ga 22%; stretches Ga–P"}, {"frequency_cm-1": 357, "symmetry": "A2", "area_percent_of_strongest": "<1", "kinetic_energy_and_motion": "P 76%, Ga 24%; stretches Ga–P"}, {"frequency_cm-1": 358, "symmetry": "A1", "area_percent_of_strongest": 4, "kinetic_energy_and_motion": "P 81%, Ga 17%; stretches Ga–P"}, {"frequency_cm-1": 359, "symmetry": "B2", "area_percent_of_strongest": 3, "kinetic_energy_and_motion": "P 70%, Ga 24%; stretches Ga–P"}, {"frequency_cm-1": 360, "symmetry": "B1", "area_percent_of_strongest": 2, "kinetic_energy_and_motion": "P 74%, Ga 26%; stretches Ga–P"}, {"frequency_cm-1": 363, "symmetry": "A1", "area_percent_of_strongest": 16, "kinetic_energy_and_motion": "P 51%, Ga 26%, S 23%; stretches Ga–P"}, {"frequency_cm-1": 384, "symmetry": "B2", "area_percent_of_strongest": 1, "kinetic_energy_and_motion": "P 76%, Ga 20%; stretches Ga–P"}, {"frequency_cm-1": 390, "symmetry": "A1", "area_percent_of_strongest": 3, "kinetic_energy_and_motion": "P 80%, Ga 17%; stretches Ga–P"}, {"frequency_cm-1": 406, "symmetry": "B2", "area_percent_of_strongest": 2, "kinetic_energy_and_motion": "S 65%, Ga 23%; stretches Ga–S"}], "optical_modes_by_where_symmetry_allows_them": {"Raman": "4A2", "Raman and infrared": "10A1 + 6B1 + 10B2"}, "mean_electronic_permittivity": 7.84}, "structure": {"cell": {"a": 3.85, "b": 11.437, "c": 5.493}, "sites": [["Ga", "1a", 0, 0, 0], ["Ga", "2g", 0, 0.3416, 0.0083], ["Ga", "2h", 0.5, 0.1653, 0.4971], ["P", "1c", 0.5, 0, 0.7511], ["P", "2g", 0, 0.1693, 0.2487], ["Se", "2h", 0.5, 0.3456, 0.7293], ["S", "1b", 0, 0.5, 0.2422]], "relaxed_in": "r²SCAN", "starting_structure": "a calculated one, made by putting other elements into a structure from the Materials Project or the Crystallography Open Database and relaxing it with the learned potential PET-OMat"}, "ground_state": {"method": "r²SCAN", "program": "dft", "energy_above_hull_meV_per_atom": 5, "magnetic_order": "none"}, "notes_on_the_results": {"notes": ["In the vibration at 112 cm⁻¹, with the largest move of an atom taken as 0.1 Å, the first-order changes of length include +0.01 to +0.03 Å for Ga–P (2.35 to 2.37 Å long, and changing most at 2.35).", "For the three strongest lines, the sites with at least 15% of the kinetic energy are: Se (64%) and Ga3 (25%) in the A1 line at 112 cm⁻¹; Se (41%) and Ga2 (36%) in the B2 line at 69 cm⁻¹; Se (32%), Ga3 (22%) and Ga2 (19%) in the A1 line at 198 cm⁻¹. An element's sites are numbered in the structure's order.", "With a least direct gap of only 1.85 eV in r²SCAN, the Raman strengths are rough, and in our test a gap of 1.2 eV gave ZnO the wrong strongest line. They grow fast as a gap narrows, so any error in the gap shows in them, and a laser of 2.33 eV that is near the real gap, or above it, gives other strengths, by resonance.", "Polar modes are given at their transverse frequencies, with only the Raman area that is scattered within about 15 cm⁻¹ of those. Their longitudinal and oblique waves scatter at other frequencies, up to 420 cm⁻¹, and are left out of the lines, the total and the shares."]}, "run_times": {"this_property": ["r²SCAN DFPT Γ-point phonons, permittivity and Born charges with their ground state (11 atoms, 64 k-points, 216-point k-mesh for the density and further k-points of its own for the field's response): 56 s on 16 vCPUs (AMD EPYC).", "r²SCAN DFPT Raman tensors and χ⁽²⁾ with their ground state (11 atoms, 60 k-points, 352-point k-mesh for the density and further k-points of its own for the field's response): 5.9 min on 16 vCPUs (AMD EPYC).", "Together these used 1.8 vCPU-hours."]}}